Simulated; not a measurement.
{"formula": "Sr2Bi2O5", "space_group": "P2_1/m", "property": "large polarons", "method": {"name": "r²SCAN, by Fröhlich's model and Feynman's solution of it, from the band masses, the Born charges and the vibrations at Γ", "program": "dft", "known_error": "In our tests on six simple semiconductors and halides, the electrons' coupling lay within 20% of the value that follows from measurements in five (listed by Devreese, arXiv:cond-mat/0004497) and was half of it in CuCl (whose measured phonon we took from memory), and holes, edges of d or f bands and compounds of Pb, Bi or Po weren't tested."}, "notes": ["Spin–orbit coupling is left out. Where an edge is made of the levels of Bi, other than s levels, it can change that carrier's mass severalfold, and the other values change with the mass.", "Masses are in electron masses, at the polar phonons' energy from each band edge, and α is the Fröhlich coupling. The model leaves out short-range forces, which can trap a carrier whatever its α.", "Here k is in the reciprocal vectors of the cell that is given."], "values": {"electron_frohlich_coupling": 2.14, "electron_polaron_binding_meV": 108, "electron_polaron_mass_m_e": 0.98, "hole_frohlich_coupling": 3.89, "hole_polaron_binding_meV": 203, "hole_polaron_mass_m_e": null, "mean_longitudinal_polar_phonon_meV": 50}, "structure": {"cell": {"a": 7.433, "b": 6.186, "c": 7.666, "beta": 104.49}, "sites": [["Sr", "2e", 0.1058, 0.25, 0.1495], ["Sr", "2e", 0.1325, 0.25, 0.6579], ["Bi", "2e", 0.617, 0.25, 0.0364], ["Bi", "2e", 0.6333, 0.25, 0.5256], ["O", "2e", 0.5162, 0.25, 0.7518], ["O", "4f", 0.1719, 0.5106, 0.4091], ["O", "4f", 0.1865, 0.5106, 0.9276]], "relaxed_in": "r²SCAN", "starting_structure": "a calculated one from the Materials Project"}, "ground_state": {"method": "r²SCAN", "program": "dft", "energy_above_hull_meV_per_atom": 0, "magnetic_order": "none"}, "notes_on_the_results": {"notes": ["ε∞ is 4.13 and ε₀ is 9.37, and 1/ε∞ − 1/ε₀, as a mean over directions, is 0.136. The longitudinal polar modes that screen most lie between 24 and 82 meV. One mean stands for them only roughly.", "Electrons, at a point near k = (0, 0.27, 0): the conductivity mass is 0.55, and α uses ⟨√m⟩² = 0.79. Summed over the polar modes, α is 2.14, and with a mean phonon of 49 meV the length √(ħ/2mω) is 9.9 Å. The polaron is bound by 108 meV, and its mass is 0.98. With the band's anisotropy, the coupling adds to the polaron's mass, to first order, as α = 3.00 would in a round band. By direction and band, the masses run from about 0.21 to 3.7 or more, so one mass stands for them only roughly.", "Holes, at Γ: the conductivity mass is 1.2, and α uses ⟨√m⟩² = 2.6. Summed over the polar modes, α is 3.89, and with a mean phonon of 49 meV the length √(ħ/2mω) is 5.5 Å. The polaron is bound by 203 meV, and its mass is 6.6. With the band's anisotropy, the coupling adds to the polaron's mass, to first order, as α = 6.50 would in a round band. By direction and band, the masses run from about 0.48 to 99 or more, so one mass stands for them only roughly. The polaron's mass counts as no value, since at so strong a coupling it rises steeply with any error in α, and the carrier may trap itself. Many carriers would lie further from the edge than the band was followed, so the conductivity mass and the polaron's mass are rough.", "Each band within 0.12 eV of an edge is calculated out to 0.4 Å⁻¹ from it, and interpolated smoothly between the calculated directions. The conductivity mass is from the carriers' mean squared speed in those bands, by Boltzmann's weights. Their kT is set to two fifths of the phonons' energy, so that a parabolic band's current would be carried at that energy.", "For the coupling and the range of masses, a band is taken as a parabola in each direction, which understates α and the polaron's mass where it flattens further out. Where it doesn't reach the phonons' energy, the parabola is fitted where it comes nearest to that, and is rough. In the coupling, a split-off band counts by its Boltzmann factor at 300 K, or is left out if it's over 0.04 eV away and flat in some direction. A polaron's mass is the conductivity mass times the factor that Feynman's whole solution gives for the ellipsoid that best fits its band.", "The remaining notes are on the crystal's structure and ground state.", "Without spin–orbit coupling, a wide gap in r²SCAN of an oxide of Bi is typically within about 10% of the measured edge of absorption."]}, "run_times": {"this_property": ["r²SCAN DFPT Γ-point phonons, permittivity and Born charges with their ground state (18 atoms, 48 k-points, further k-points of its own for the field's response): 92 s on 16 vCPUs (AMD EPYC).", "r²SCAN single point with band energies, 2 runs (18 atoms, 24 k-points): 16 s (bands at 105 k-points) and 18 s (bands at 196 k-points) on 16 vCPUs (AMD EPYC).", "r²SCAN single point with band energies, 3 runs (18 atoms, 24 k-points): from 14 s (bands at 11 k-points) to 42 s (bands at 169 k-points) on 4 vCPUs, summing to 75 s.", "Together these used 39 vCPU-minutes."]}}